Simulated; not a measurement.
{"formula": "C9H13FN6O3", "space_group": "P-1", "property": "orbital make-up of the electronic states", "method": {"name": "r²SCAN+rVV10, with Löwdin's projections of the states", "program": "our DFT code", "known_error": "In our tests on 61 crystals, our DFT code and VASP agreed within 0.05 eV on a centre and 1 point on a share nine times in ten, but another choice of orbitals often changes a share by 10 to 60% of itself, and typically moves a centre by 0.1 eV, or by 0.3 for an early metal's d and 0.7 for a metal's p."}, "notes": ["Our DFT code projects the states on free atoms' orbitals, made orthogonal by Löwdin's method, and our own script averages over energy, so counts and shares are approximate.", "A shell's centre is the mean energy of the middle 80% of its filled states, over all its element's atoms, and its marks are the means around their 10% and 90% points. Its count includes its share of the bonds, so a formally empty shell has one too.", "Energies are from the valence-band top, and states are counted down to −12 eV. A shell may have gaps between its marks, so its centre is a mean and needn't be a level. Weight in a distant band can pull a mark far out, and the centre too.", "The shares of the highest filled and the lowest empty state are means over any states that are degenerate with them. Those within 0.3 eV can differ, since a flatter band nearby can outweigh that state.", "The rest of the states lies in shells that aren't named, such as most elements' outer s, or in no orbital, as between the atoms.", "The remaining notes are on the crystal's structure and ground state.", "In a crystal of molecules, the gap in r²SCAN+rVV10 was typically 35 to 45% narrower than by G₀W₀ in our tests."], "caution": "Some of these results are doubtful; see the notes after them.", "structure": {"cell": {"a": 5.032, "b": 9.042, "c": 12.291, "alpha": 95.82, "beta": 94.97, "gamma": 94.61}, "sites": [["C", "2i", 0.0657, 0.0434, 0.2763], ["C", "2i", 0.0671, 0.4011, 0.6124], ["C", "2i", 0.1553, 0.6947, 0.368], ["C", "2i", 0.1531, 0.5437, 0.1946], ["C", "2i", 0.1593, 0.5198, 0.6891], ["C", "2i", 0.1773, 0.0142, 0.1814], ["C", "2i", 0.1727, 0.0412, 0.704], ["C", "2i", 0.1795, 0.1751, 0.8766], ["C", "2i", 0.3852, 0.6271, 0.6686], ["H", "2i", 0.1359, 0.8752, 0.0327], ["H", "2i", 0.1581, 0.3797, 0.5365], ["H", "2i", 0.2096, 0.4324, 0.0472], ["H", "2i", 0.2016, 0.7213, 0.8751], ["H", "2i", 0.2066, 0.9333, 0.5515], ["H", "2i", 0.3086, 0.7304, 0.6455], ["H", "2i", 0.3615, 0.0724, 0.162], ["H", "2i", 0.42, 0.7289, 0.25], ["H", "2i", 0.429, 0.5936, 0.088], ["H", "2i", 0.4492, 0.7731, 0.9596], ["H", "2i", 0.449, 0.0829, 0.5976], ["H", "2i", 0.4947, 0.5826, 0.6018], ["H", "2i", 0.4776, 0.3434, 0.2574], ["O", "2i", 0.2641, 0.8042, 0.4308], ["O", "2i", 0.2862, 0.2738, 0.9508], ["O", "2i", 0.2979, 0.8106, 0.9186], ["N", "2i", 0.0531, 0.9049, 0.1055], ["N", "2i", 0.0516, 0.5492, 0.7857], ["N", "2i", 0.2565, 0.6609, 0.2682], ["N", "2i", 0.2661, 0.5251, 0.1007], ["N", "2i", 0.2812, 0.017, 0.6106], ["N", "2i", 0.2883, 0.1481, 0.7814], ["F", "2i", 0.1757, 0.1488, 0.3561]], "relaxed_in": "r²SCAN+rVV10", "starting_structure": "a measured one from the Crystallography Open Database"}, "values": {"filled_shells": {"C 2p": {"electrons_per_atom": 2.3, "centre_eV": -5.78, "lower_mark_eV": -9.7, "upper_mark_eV": -1.6}, "H 1s": {"electrons_per_atom": 0.5, "centre_eV": -6.79, "lower_mark_eV": -10.1, "upper_mark_eV": -3.9}, "O 2p": {"electrons_per_atom": 4.8, "centre_eV": -3.66, "lower_mark_eV": -7.8, "upper_mark_eV": -1.2}, "N 2p": {"electrons_per_atom": 3.8, "centre_eV": -5.28, "lower_mark_eV": -10.4, "upper_mark_eV": -1.1}, "F 2p": {"electrons_per_atom": 5.2, "centre_eV": -6.41, "lower_mark_eV": -9.6, "upper_mark_eV": -3.7}}, "shares_within_0.3_eV_of_the_valence_band_top_percent": {"C 2p": 44, "N 2p": 39, "O 2p": 15, "F 2p": 1, "H 1s": 1, "the rest": 1}, "shares_within_0.3_eV_of_the_conduction_band_bottom_percent": {"C 2p": 61, "N 2p": 30, "O 2p": 1, "H 1s": 1, "F 2p": 1, "the rest": 6}, "shares_of_the_highest_filled_state_percent": {"C 2p": 43, "N 2p": 42, "O 2p": 13, "H 1s": 1, "the rest": 1}, "shares_of_the_lowest_empty_state_percent": {"C 2p": 60, "N 2p": 29, "O 2p": 2, "H 1s": 1, "the rest": 7}}, "ground_state": {"method": "r²SCAN+rVV10", "program": "our DFT code", "energy_above_hull_meV_per_atom": 142, "magnetic_order": "none"}, "notes_on_the_results": {"notes": ["What a shell has below the lowest energy that is counted, as in the 2s bands of N, O and F, is left out, so its count can be short. That limit may run through a band here, so the marks and centres of H 1s and N 2p may depend on it.", "The remaining notes are on the crystal's structure and ground state.", "Its volume ends 6% smaller than in the measured structure from which it began. The calculation leaves out thermal and zero-point expansion."]}, "run_times": {"this_property": ["Our DFT code, r²SCAN+rVV10 single point with density of states (64 atoms, 45 k-points, 385-point k-mesh for the density of states): 2.1 min on 16 vCPUs (AMD EPYC)."]}}